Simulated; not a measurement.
{"formula": "Sr3Ni2As4", "space_group": "C2/m", "property": "orbital make-up of the electronic states", "method": {"name": "r²SCAN, with Löwdin's projections of the states", "program": "our DFT code", "known_error": "In our tests on 61 crystals, our DFT code and VASP agreed within 0.05 eV on a centre and 1 point on a share nine times in ten, but another choice of orbitals often changes a share by 10 to 60% of itself, and typically moves a centre by 0.1 eV, or by 0.3 for an early metal's d and 0.7 for a metal's p."}, "notes": ["Our DFT code projects the states on free atoms' orbitals, made orthogonal by Löwdin's method, and our own script averages over energy, so counts and shares are approximate.", "A shell's centre is the mean energy of the middle 80% of its filled states, over all its element's atoms, and its marks are the means around their 10% and 90% points. Its count includes its share of the bonds, so a formally empty shell has one too.", "Energies are from the Fermi level, and states are counted down to −12 eV, or −17 for As 4s and As 4p. A shell may have gaps between its marks, so its centre is a mean and needn't be a level. Weight in a distant band can pull a mark far out, and the centre too.", "Densities of states are of both spins, and are converged to about 5%, except beside narrow peaks and in dips. Those at the Fermi level are averaged over about 0.1 eV, so beside a steep edge they take in its tail.", "The rest of the states lies in shells that aren't named, such as most elements' outer s, or in no orbital, as between the atoms. Most metals' empty p shells aren't projected on, so their neighbours' counts and shares take in part of that weight.", "The empty d shell of Sr is projected on for the shares, and not for the counts.", "The d shell of Sr is wide enough to take in part of the neighbours' states, so its weight at the Fermi level can be too high."], "values": {"filled_shells": {"Ni 3d": {"electrons_per_atom": 9.0, "centre_eV": -1.65, "lower_mark_eV": -3.3, "upper_mark_eV": -0.7}, "As 4s": {"electrons_per_atom": 1.7, "centre_eV": -11.22, "lower_mark_eV": -12.9, "upper_mark_eV": -7.2}, "As 4p": {"electrons_per_atom": 4.1, "centre_eV": -3.31, "lower_mark_eV": -5.6, "upper_mark_eV": -0.9}}, "states_at_the_fermi_level_per_eV_per_atom": 0.43, "mean_states_per_eV_per_atom_in_ranges_from_the_fermi_level": {"−1.5 to 0 eV": 0.99, "−0.3 to 0 eV": 0.54, "0 to 0.3 eV": 0.27, "0 to 1.5 eV": 0.3}, "shares_at_the_fermi_level_percent": {"As 4p": 39, "Ni 3d": 39, "Sr 4d": 15, "As 4s": 2, "the rest": 5}, "states_at_the_fermi_level_per_eV_per_atom_of_its_element": {"Sr 4d": 0.19, "Ni 3d": 0.75, "As 4s": 0.018, "As 4p": 0.38}}, "structure": {"cell": {"a": 11.473, "b": 4.236, "c": 8.394, "beta": 95.92}, "sites": [["Sr", "2a", 0, 0, 0], ["Sr", "4i", 0.3418, 0, 0.3372], ["Ni", "4i", 0.3913, 0, 0.716], ["As", "4i", 0.0668, 0, 0.3753], ["As", "4i", 0.2847, 0, 0.927]], "relaxed_in": "r²SCAN", "starting_structure": "a calculated one from the Alexandria database"}, "ground_state": {"method": "r²SCAN", "program": "our DFT code", "energy_above_hull_meV_per_atom": 64, "magnetic_order": "none"}, "notes_on_the_results": {"notes": ["Within 1.5 eV of the Fermi level the density of states, per eV and atom and averaged over about 0.1 eV, is highest (2.69) at −1.45 eV. It stays above half of that from −1.63 to −1.07 eV, which reaches beyond those 1.5 eV. Within 1.5 eV of the Fermi level it is lowest (0.17) at +0.80 eV."]}, "run_times": {"this_property": ["Our DFT code, r²SCAN single point with density of states, 2 runs (9 atoms, 405 k-points, 2,312-point k-mesh for the density of states): 51 to 68 s each on 16 vCPUs (AMD EPYC).", "Of these, the runs added for the analysis of the shells (methods run: r²SCAN) used 14 vCPU-minutes.", "Of these, the runs added for the analysis of the Fermi level (methods run: r²SCAN) used 18 vCPU-minutes.", "A calculation may also rest on runs that weren't added for it."]}}